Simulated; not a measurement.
{"formula": "Sr2LaNbO6", "space_group": "P2_1/c", "property": "electric field gradients and quadrupole couplings", "method": {"name": "r²SCAN", "program": "dft", "known_error": "In our tests on 74 crystals, 83 quadrupole couplings of various elements lay typically 10% from the measured ones, and within 25% four times in five, though small ones can be far off."}, "notes": ["The gradients are for atoms at rest. Vzz is the tensor's principal value of largest size. A coupling is the size of eQVzz/h, for the isotope's tabulated quadrupole moment Q (Stone, IAEA, INDC(NDS)-0833, 2021). A site's number counts its element's sites in the structure's order.", "The remaining notes are on the crystal's structure and ground state.", "In a wide-gap oxide of Ti, V, Nb, Ta, Mo or W, the gap in r²SCAN is typically 0 to 15% below the measured edge of absorption, by our tests."], "caution": "Some of these results are doubtful; see the notes after them.", "values": {"sites": {"Sr": {"Vzz_1e21_V_per_m2": -5.48, "asymmetry": 0.37, "isotope": "87Sr", "quadrupole_coupling_size_MHz": 40.4, "highest_NQR_line_MHz": 6.66}, "La": {"Vzz_1e21_V_per_m2": 5.44, "asymmetry": 0.63, "isotope": "139La", "quadrupole_coupling_size_MHz": 27.1, "highest_NQR_line_MHz": 5.57}, "Nb": {"Vzz_1e21_V_per_m2": 2.14, "asymmetry": 0.78, "Vzz_axis": "at 75° to its shortest bond (to O)", "isotope": "93Nb", "quadrupole_coupling_size_MHz": 16.5, "highest_NQR_line_MHz": 2.61}, "O1": {"Vzz_1e21_V_per_m2": -0.88, "asymmetry": 0.09, "isotope": "17O", "quadrupole_coupling_size_MHz": 0.542, "highest_NQR_line_MHz": 0.162}, "O2": {"Vzz_1e21_V_per_m2": 1.51, "asymmetry": 0.73, "isotope": "17O", "quadrupole_coupling_size_MHz": 0.937, "highest_NQR_line_MHz": 0.259}, "O3": {"Vzz_1e21_V_per_m2": 1.33, "asymmetry": 1.0, "isotope": "17O", "quadrupole_coupling_size_MHz": 0.821, "highest_NQR_line_MHz": 0.217}}}, "structure": {"cell": {"a": 5.887, "b": 6.072, "c": 10.249, "beta": 124.71}, "sites": [["Sr", "4e", 0.2609, 0.0475, 0.7475], ["La", "2a", 0, 0, 0], ["Nb", "2d", 0.5, 0, 0.5], ["O", "4e", 0.1738, 0.042, 0.2749], ["O", "4e", 0.2743, 0.6825, 0.0484], ["O", "4e", 0.3832, 0.2281, 0.0606]], "relaxed_in": "r²SCAN", "starting_structure": "a calculated one from the Alexandria database"}, "ground_state": {"method": "r²SCAN", "program": "dft", "energy_above_hull_meV_per_atom": 16, "magnetic_order": "none"}, "notes_on_the_results": {"notes": ["By Löwdin's projections, Nb's d orbitals hold 3.03 electrons, and dxy + dx²−y² − (dxz + dyz)/2 − dz² is +0.01, with z along the axis of Vzz. These counts move charge from anions to cations, so they compare only between sites with like neighbours, and to about 0.03 electron. A positive imbalance makes Vzz more positive, but uneven p orbitals, which aren't counted, often outweigh it.", "Where the asymmetry is near 1, Vzz's sign and axis say little.", "The remaining notes are on the crystal's structure and ground state.", "Learned potentials relaxed some other structures of this formula and put them higher, and DFT didn't calculate them, so one may still be lower."]}, "run_times": {"this_property": ["r²SCAN single point with electric field gradients (20 atoms, 140 k-points): 10 s on 16 vCPUs (AMD EPYC).", "r²SCAN single point (20 atoms, 140 k-points): 11 s on 16 vCPUs (AMD EPYC).", "Together these used 5.6 vCPU-minutes."]}}